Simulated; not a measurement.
{"formula": "WOBr4", "space_group": "I4", "property": "point defect", "of": {"defect": "interstitial H"}, "method": {"name": "r²SCAN+rVV10 supercell at one k-point, searched from several starting structures in PBEsol, corrected for its size, and set against HSE06's band edges", "program": "VASP 6.6.1, with our DFT code for the band edges and the permittivity, and pydefect 0.10.1 for the correction"}, "notes": ["Charges from +1 to −1 were calculated, in a supercell of 48 atoms whose images lie 11.9 Å apart. There, at one mean-value k-point, away from Γ, VASP relaxed eleven defect structures with PBEsol, and then, with r²SCAN+rVV10, the best at each charge that the defect held. A relaxation stops, often at its first step in the second functional, once it is predicted to gain under 4 meV more in the first or 8 meV in the second, and that gain is counted. One that runs out of steps may have up to 50 meV left. The size correction (after Kumagai and Oba) uses a static permittivity of 8.2 to 9.4 by axis.", "H₂ is taken as no richer than at 1000 K and 1 bar, and all else is at 0 K. Steam and hydrogen's other gaseous compounds are counted only as solids at 0 K, so in a crystal that hydrogen reduces easily the true formation energy is higher.", "Only its likeliest places were calculated, so a lower one may have been missed. Only the nearest neighbours are listed, so longer bonds may be left out.", "The remaining notes are on the crystal's structure and ground state.", "The gap of a halide in r²SCAN+rVV10 is typically 25 to 35% too narrow, by our tests.", "With spin–orbit coupling a gap in r²SCAN+rVV10 is usually too narrow, so it needn't be nearer the real one than the gap without."], "caution": "Some of these results are doubtful; see the notes after them.", "values": {"host_band_gap_eV": 1.8, "stable_charges": null, "transition_levels": [{"charges": "+1/0", "above_valence_band_eV": null, "below_conduction_band_eV": null}], "formation_energy_with_fermi_level_at_valence_band_top_eV": {"+1": null, "0": 1.18, "-1": 3.76}, "formation_energy_with_fermi_level_in_mid_gap_eV": null, "growth_for_these_energies": {"favours_the_defect": "most", "chemical_potentials_from_elements_at_0_K_eV": {"H": -0.71}, "in_equilibrium_with": ["H₂ gas at 1000 K and 1 bar"]}, "unpaired_electrons": {"+1": 0, "0": 1}}, "structure": {"cell": {"a": 9.03, "c": 3.85}, "sites": [["W", "2a", 0, 0, 0], ["O", "2a", 0, 0, 0.4557], ["Br", "8c", 0.0715, 0.7388, 0.9377]], "relaxed_in": "r²SCAN+rVV10", "starting_structure": "a calculated one from the Materials Project"}, "ground_state": {"method": "r²SCAN+rVV10", "program": "our DFT code", "energy_above_hull_meV_per_atom": 0, "magnetic_order": "none"}, "notes_on_the_results": {"notes": ["Aligned by the mean electrostatic potential, HSE06's valence-band top lies 0.36 eV below r²SCAN+rVV10's, and its conduction-band bottom 0.24 eV above r²SCAN+rVV10's, whose gap is 1.21 eV with the supercell's settings. These values leave out spin–orbit coupling, which narrows the ground state's gap by 0.21 eV. Unless it is said below, a deep level stays put while those edges move, so its depth changes by that edge's shift.", "At a charge of 0 the electron has a wide orbital made of the band's own states, so that electron's energy is counted from the conduction-band bottom, and moves with it from r²SCAN to HSE06.", "At a charge of +1, it has 1 O at 0.98 Å. At a charge of 0, with one unpaired electron and 62% of the atoms' spin on two W, it has 2 Br at 1.67 to 1.73 Å.", "At a charge of −1 it or the atoms near it can rearrange, but the best such structure that was found misses being stable by 0.78 eV where it comes nearest: it has 2 Br at 1.60 to 1.85 Å.", "The following capture's numbers are only for information, and aren't settled, since the energy of one of its two charges isn't. At a charge of 0 the defect can capture a hole from the valence-band top, which frees 1.54 eV. Its luminescence isn't settled, since with the atoms held the charge of +1 came out below its relaxed state, so these numbers are only for information. The relaxation is −0.20 eV within the cell, and −0.02 eV with the correction for its size, which would put the emission's peak at 1.56 eV.", "At a charge of +1 the search missed a lower structure, that of the next charge, so its energy and levels aren't settled. That charge may be the lowest in mid-gap, so the energy there isn't settled.", "These numbers aren't settled, and are only for information. The charges that came out stable are +1 and 0. With the Fermi level at the valence-band top, the formation energy came out at −0.36 eV at a charge of +1. Counted from the valence-band top, the runs put the level (+1/0) at 1.54 eV. In mid-gap the formation energy came out at 0.54 eV."], "on_the_method": {"known_error": "This sort of defect wasn't checked systematically, but donors' levels deeper than 0.1 eV were 0.4 eV from measured ones on average, and anion vacancies' 0.6 eV; formation energies were 0.5 eV off for Schottky and Frenkel pairs, nearly all in halides, and a like calculation of neutral oxygen vacancies was 0.8 eV off."}}, "run_times": {"this_property": ["Our DFT code, r²SCAN single point, 2 runs (6 atoms): 5 s (81 k-points) and 14 s (320 k-points) on 4 vCPUs (AMD EPYC).", "Our DFT code, r²SCAN single point with band energies, 2 runs (6 atoms, 81 k-points): 7 s (bands at 18 k-points) and 14 s (bands at 79 k-points) on 4 vCPUs (AMD EPYC).", "Our DFT code, HSE06 single point with band energies (6 atoms, 162 k-points, bands at 1 k-point): 37 s on 16 vCPUs (AMD EPYC).", "Our DFT code, r²SCAN single point with band energies (6 atoms, 192 k-points, bands at 4 k-points): 12 s on 4 vCPUs (Intel Xeon).", "Our DFT code, r²SCAN DFPT Γ-point phonons, permittivity and Born charges with their ground state (6 atoms, 160 k-points, further k-points of its own for the field's response): 20 s on 16 vCPUs (Intel Xeon).", "pydefect, finite-size charge corrections, 17 runs: 2 to 5 s each on 4 vCPUs, summing to 41 s.", "Its runs, timed or not, include those on the perfect crystal, and any on an element, but not those behind its hull of competing phases."]}}